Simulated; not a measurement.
{"property": "capture of carriers at a defect's level", "host": "β-Si₃N₄", "formula": "Si3N4", "space_group": "P6_3/m", "defect": "Ge on a site of Si next to Ge on a site of Si", "symbol": "Ge_Si–Ge_Si", "level": "(0/-1)", "series": ["Capture at the levels of Ge_Si–Ge_Si in β-Si₃N₄", "Capture at the (0/-1) level of Ge_Si in β-Si₃N₄, alone and with a neighbouring defect"], "method": "Every value is calculated by DFT, and not measured, in our plane-wave PAW DFT code. Each is under its method's name: the screened hybrid HSE06; DD-r²SCAN, which is r²SCAN with a share of 1/ε∞ = 0.248 of unscreened exact exchange; the middle-range hybrid HISS; or plain r²SCAN, whose gap is too narrow. The cell has 168 sites, on r²SCAN's lattice, with one mean-value k-point and smooth cutoffs centred on 480 eV (HSE06 and HISS) and 510 eV (DD-r²SCAN and r²SCAN). Each charge's start came from a search of many sites, shapes and spins in r²SCAN and HSE06, on an earlier build. HSE06 relaxed those starts. To find two states that a downhill path joins, one charge's structure is then given the other charge and relaxed. Each method relaxed both states at those spins, and followed each along the line through the minima, with closed shells kept unpolarised. Lower electronic states were searched for at both minima's structures, and not at the other points. The points take a looser SCF tolerance than the default, which moved a test's energy by under 0.2 meV. Where the carrier leaves its orbital on the defect, the difference of the two curves is extended as a straight line. Levels have Kumagai and Oba's correction (Phys. Rev. B 89, 195205), and count from that method's own band edges. The ions beyond the cell are added, as a second vibration that a point charge displaces, to the relaxation energies, Huang–Rhys factors, light, barriers and cross-sections. Cross-sections follow Alkauskas, Yan and Van de Walle (Phys. Rev. B 90, 075202), on each method's anharmonic curves. All take HSE06's electron–phonon coupling with the bands within 26 meV of the edge, uncorrected for the cell's charge, and a point charge's Sommerfeld factor at HSE06's harmonic mean mass. That analysis is by our own code. There is no spin–orbit coupling, dispersion term, vibrational entropy or narrowing of the gap by vibrations.", "lab_check": {"result": "This kind missed most of the marks that were set before it was compared with measurements. Only its levels passed. The figures are HSE06's, mostly for Si, Ge and GaN, and no gate oxide or silicon nitride was checked.", "levels": "Passed in HSE06 and DD-r²SCAN, and missed in the other two. 55 of 57 were found, and missed by 0.13 eV on average (10% of the gap), and by up to 0.67. DD-r²SCAN's missed by 0.13, HISS's by 0.18 and r²SCAN's by 0.28. Differences within a host missed by 0.14 eV, which is 90% of their mean size, though those over 0.2 eV had the right sign in 93% of pairs. The only three in oxides (Ga₂O₃ and ZnO) were all about 0.4 eV too shallow (34 to 71% of their depth). HSE06's gaps of GaN and AlN are 8% too narrow, and the other hybrids' 5 to 16% too wide. Oxides' gaps may be further off.", "relaxation_energies": "Missed. 20 were too large by 0.17 eV on average (53% of the measured mean), as an offset and not a factor, and the other hybrids' were larger still. In GaN about 0.07 eV of that comes from how the measured ones are defined. Changes within a host were good to 28%, and those over 0.1 eV had the right sign in 96% of pairs. Ten phonon energies were 37% too low, largely as they leave out the ions beyond the cell.", "light": "Missed. All 16 energies were too low, by 0.45 eV on average (17%; DD-r²SCAN's missed by 12% and HISS's by 11%) and by up to 1.3 in ZnO, though changes over 0.2 eV within a host all had the right sign. Ten widths in GaN were within 11% on average, but their order was unreliable.", "cross_sections": "Missed badly. 30 of 44 got a value. The 16 that release under three times their relaxation energy were off by a median factor of 10, and by up to 10⁵. The other 14 were off by a median factor of about 6,000, and by up to 10¹⁰ or more, nearly all too low, as were all 7 at attractive centres.", "barriers": "Missed. The cross-sections' own had a value for only 11, which missed by 0.02 eV on average, or as much as their size. Of the 16 classical barriers on the curves, 8 were under 0.1 eV, and the rest were 0.12 to 2.3 eV. So a high barrier or a small cross-section here doesn't show that the real capture is slow."}, "known_error": "A random sample, of 69 levels of 25 defects, was repeated in HSE06 in a cell about twice as large, at one k-point. In gaps over 2 eV the levels moved by 0.3% of the gap on average, the relaxation energies by 1.5% of their mean and the barriers by 5% of theirs. In narrower gaps those were 1.3%, 7% and 27%, the last mostly in a few cases. Cross-sections typically moved under twofold, but at worst by over 10⁵ (in Ge). By the later, fuller set of those repeats, about one in nine distances between the minima, and one in seven Huang–Rhys factors, moved by 10% or more. Searching 26 crossings in all coordinates changed their barriers by about 20% of their mean, and lowered 5 by over 0.1 eV. In a small cell, VASP's HSE06 repeated 172 sums of the two relaxation energies to 0.3% of their mean in the wider gaps, and to 0.5% in the narrower. In one more it ended in another electronic state, and was 55% higher. A barrier that rests on an extended curve is rough. Searching 61 defects again, with three times the random moves, found a lower state at 7 of their 183 stable charges (4%).", "definitions": "Q is the mass-weighted distance along the straight line from the higher charge's minimum (x = 0) to the lower's (x = 1). A charge's relaxation energy is its energy at the other's structure above its own minimum. Its phonon energy is from the cell's curvature along Q about that minimum, and its Huang–Rhys factor counts the phonons in its relaxation. A barrier on the curves is the least classical energy at which the two states meet, with the carrier at its band's edge. Tunnelling or a crossing off the line can make a real activation energy far lower, and a repulsive centre's field adds to it. Marcus's is (released − λ)²/4λ, for the mean relaxation energy λ, where the two are within twofold. A capture is inverted if it releases more than the final charge's relaxation energy. Light's energies are vertical ones, between the level and that band's edge. They're given where they lie in the gap and both charges keep the carrier on the defect, and don't show that it glows. A width is at half height, for a Gaussian. It takes one vibration along the line for all those in the cell, and so is narrower than they would give wherever soft and stiff ones both take part. A cross-section is for direct capture by many phonons alone, into one final structure, and is the coefficient over √(3kT/m), with the density-of-states mass. It leaves out capture through excited or hydrogen-like states, other vibrations, Auger capture and light, so a real one can be far larger. The carrier is taken to be in its band, though many oxides trap holes by themselves. A host's atom between the sites, with an empty site beside it, has sometimes just swung aside by about 1 Å, with its bonds whole. A small v is a vacancy.", "notes_with_values_in_HSE06_unless_they_name_another_method": ["Some of these results are doubtful; see the notes after them."], "band_gap_eV": {"HSE06": 5.77, "DD-r²SCAN": 6.95, "HISS": 6.62, "r²SCAN": 4.99}, "level_above_valence_band_eV": {"HSE06": 5.53, "DD-r²SCAN": 6.16, "HISS": 6.26, "r²SCAN": 4.81}, "distance_between_the_minima_u½Å": {"HSE06": 2.72, "DD-r²SCAN": 2.71, "HISS": 2.67, "r²SCAN": 2.7}, "longest_move_of_an_atom_Å": {"HSE06": 0.25, "DD-r²SCAN": 0.25, "HISS": 0.25, "r²SCAN": 0.26}, "part_of_each_relaxation_energy_from_ions_beyond_the_cell_eV": 0.21, "states": [{"charge": 0, "net_spin_μB": 0, "structure_in_HSE06": "One Ge lies on a 4-fold site of Si, with 4 N at 1.81 to 1.82 Å. One Ge lies on a 4-fold site of Si, with 4 N at 1.81 to 1.82 Å. Those two atoms are 3.12 Å apart.", "relaxation_energy_eV": {"HSE06": 1.7, "DD-r²SCAN": 1.8, "HISS": 1.82, "r²SCAN": 1.65}, "phonon_energy_meV": {"HSE06": 42, "DD-r²SCAN": 43, "HISS": 44, "r²SCAN": 42}, "Huang_Rhys_factor": {"HSE06": 37.0, "DD-r²SCAN": 38.0, "HISS": 38.0, "r²SCAN": 36.0}}, {"charge": -1, "net_spin_μB": 1, "structure_in_HSE06": "One Ge lies on a 4-fold site of Si, with 4 N at 1.81 to 1.84 Å. One Ge lies on a 4-fold site of Si, with 4 N at 1.87 to 1.93 Å. Those two atoms are 3.21 Å apart.", "relaxation_is_a_rough_one_from_an_extended_curve_in": "HSE06, DD-r²SCAN, HISS and r²SCAN", "relaxation_energy_eV": {"HSE06": 1.4, "DD-r²SCAN": 1.6, "HISS": 1.59, "r²SCAN": 1.31}, "phonon_energy_meV": {"HSE06": 40, "DD-r²SCAN": 42, "HISS": 43, "r²SCAN": 39}, "Huang_Rhys_factor": {"HSE06": 32.0, "DD-r²SCAN": 35.0, "HISS": 34.0, "r²SCAN": 30.0}}], "electron_capture": {"reaction": "Ge_Si–Ge_Si(0) + e⁻ → Ge_Si–Ge_Si(-1)", "centre": "neutral", "energy_released_eV": {"HSE06": 0.24, "DD-r²SCAN": 0.8, "HISS": 0.37, "r²SCAN": 0.17}, "barrier_rests_on_an_extended_curve_in": "HSE06, DD-r²SCAN, HISS and r²SCAN", "Marcus's_barrier_eV": {"HSE06": 0.28, "DD-r²SCAN": 0.12, "HISS": 0.26, "r²SCAN": 0.29}, "absorbed_light_that_frees_the_carrier_eV": {"HSE06": 1.93, "DD-r²SCAN": 2.6, "HISS": 2.19, "r²SCAN": 1.83}, "direct_multiphonon_cross_section_at_300_K_cm²": {"HSE06": 5.7e-18, "DD-r²SCAN": 2.2e-15, "HISS": 9.7e-18, "r²SCAN": 3.6e-18}, "its_range_among_the_hybrids_in_decades": 2.6, "in_HSE06": {"coupling_eV_per_u½Å": 0.093, "coupling_taken_at": "Ge_Si–Ge_Si(-1)", "Sommerfeld_factor_at_300_K": 1.0, "coefficient_at_300_K_cm³_per_s": 7.8e-11, "cross_section_cm²": {"150 K": 5.4e-20, "450 K": 5.1e-17}, "its_activation_energy_near_300_K_eV": 0.16}}, "hole_capture": {"reaction": "Ge_Si–Ge_Si(-1) + h⁺ → Ge_Si–Ge_Si(0)", "centre": "attractive", "energy_released_eV": {"HSE06": 5.53, "DD-r²SCAN": 6.16, "HISS": 6.26, "r²SCAN": 4.81}, "barrier_on_the_curves_eV": {"HSE06": "over 2.5", "DD-r²SCAN": "over 2.5", "HISS": "over 2.5"}, "Marcus's_barrier_eV": {"HSE06": "over 2.5", "DD-r²SCAN": "over 2.5", "HISS": "over 2.5", "r²SCAN": 1.87}, "emitted_light_eV": {"HSE06": 3.83, "DD-r²SCAN": 4.36, "HISS": 4.43, "r²SCAN": 3.16}, "its_width_at_0_K_eV": {"HSE06": 0.69, "DD-r²SCAN": 0.71, "HISS": 0.73, "r²SCAN": 0.68}, "doubts_on_the_cross_section": "In HSE06 the capture releases over three times its relaxation energy, where one vibration gives far too little, and other routes usually take over. An attractive centre often captures much faster through its hydrogen-like states.", "direct_multiphonon_cross_section_at_300_K_cm²": {"HSE06": "under 1e-24", "DD-r²SCAN": "under 1e-24", "HISS": "under 1e-24", "r²SCAN": "under 1e-24"}, "in_HSE06": {"coupling_eV_per_u½Å": 0.046, "coupling_taken_at": "Ge_Si–Ge_Si(-1)", "Sommerfeld_factor_at_300_K": 21.0}}, "agreement_between_methods": {"the_level_lies": {"in the gap's upper half": "HSE06, DD-r²SCAN, HISS and r²SCAN"}, "the_lower_barrier_on_the_curves_is": {"the electron's": "HSE06, DD-r²SCAN, HISS and r²SCAN"}, "the_electron's_capture_is": {"not inverted": "HSE06, DD-r²SCAN, HISS and r²SCAN"}, "the_hole's_capture_is": {"inverted": "HSE06, DD-r²SCAN, HISS and r²SCAN"}, "range_of_λ_among_the_hybrids_as_percent_of_its_mean": 10}, "atoms_in_HSE06": {"orbital_that_takes_the_carrier": "By Löwdin's projections at x = 0.5 and one k-point, which can make like atoms differ, it has 37% on Ge2 (mostly s), 13% on N7 (mostly p) and 12% on N4 (mostly p), and 6% on the half of the atoms that is furthest from the defect.", "bonds_and_near_distances_that_change_most_Å_from_0_to_-1": ["N7–Ge2 1.822 → 1.930", "N4–Ge2 1.816 → 1.914", "N1–Ge2 1.810 → 1.903", "N4–Si1 1.720 → 1.650", "Si2–N7 1.724 → 1.655", "N2–Ge2 1.811 → 1.874"], "columns": "atom | place at x = 0, in Å from the defect's middle | move to x = 1, in Å | moments at x = 0 and 1, in μB | Bader charges likewise", "nearest_atoms": ["Ge1 | 0.12 -1.37 0.74 | 0.00 0.06 -0.02 | 0.00 0.00 | 2.27 2.25", "Ge2 | -0.12 1.37 -0.74 | -0.14 0.16 0.00 | 0.00 0.32 | 2.27 1.77", "N1 | 0.08 -0.43 -0.80 | -0.02 0.08 -0.01 | 0.00 0.00 | -1.95 -1.95", "N2 | 1.57 2.04 -0.72 | -0.03 0.01 0.00 | 0.00 0.03 | -2.16 -2.19", "N3 | 1.56 -2.47 0.74 | -0.01 0.02 0.00 | 0.00 0.00 | -2.16 -2.17", "N4 | -0.99 1.81 -2.27 | -0.08 -0.11 -0.20 | 0.00 0.15 | -2.16 -2.21", "N5 | -1.35 -2.44 0.73 | 0.01 0.02 0.00 | 0.00 0.00 | -2.18 -2.19", "N6 | 0.07 -0.37 2.27 | 0.06 -0.03 0.04 | 0.00 0.00 | -2.16 -2.17", "N7 | -0.98 1.78 0.81 | -0.08 -0.14 0.20 | 0.00 0.15 | -2.16 -2.21", "Si1 | -0.12 1.31 -3.67 | 0.00 -0.04 -0.08 | 0.00 0.03 | 3.19 3.20", "Si2 | -0.12 1.34 2.23 | 0.00 -0.04 0.08 | 0.00 0.04 | 3.19 3.20"]}, "curves_in_HSE06": {"columns": "x | Q in u½Å | the cell's energy in eV above its own minimum, of Ge_Si–Ge_Si(0) | of Ge_Si–Ge_Si(-1). Brackets mark a point that the curve leaves out, as one charge's electrons are changing their state there or before it, and a dash one that wasn't obtained.", "points": ["-1.31 | -3.56 | 2.597 | (3.218)", "-0.96 | -2.60 | 1.398 | (2.031)", "-0.62 | -1.70 | 0.599 | (1.240)", "-0.30 | -0.82 | 0.141 | (0.782)", "0.00 | 0.00 | 0.000 | (0.629)", "0.25 | 0.68 | 0.096 | (0.545)", "0.50 | 1.36 | 0.381 | 0.300", "0.75 | 2.04 | 0.849 | 0.083", "1.00 | 2.72 | 1.490 | 0.000", "1.33 | 3.62 | 2.579 | 0.159", "1.64 | 4.46 | 3.814 | 0.601", "1.98 | 5.38 | 5.346 | 1.390", "2.34 | 6.38 | 7.189 | 2.580"]}, "host_crystal": {"primitive_cell_Å": ["0.0000 0.0000 -2.9061", "3.8027 -6.5865 0.0000", "-7.6055 0.0000 0.0000"], "supercell_matrix": [[0, 2, 1], [0, 1, -1], [-4, -1, 0]], "nearest_image_Å": 13.2, "means_over_directions_in_r²SCAN": {"optical_permittivity": 4.02, "static_permittivity": 7.75, "mean_longitudinal_optical_phonon_meV": 130}, "masses_of_one_band_and_valley_in_HSE06": {"electron": {"density_of_states": 0.71, "harmonic_mean": 0.47}, "hole": {"density_of_states": 1.0, "harmonic_mean": 0.96}}}, "notes_on_the_results": {"notes_with_values_in_HSE06_unless_they_name_another_method": ["Ge_Si–Ge_Si(-1) is never the lowest charge (a negative U), by at least 0.87 eV: 0 and -2 are equal at 4.66 eV from the valence band's edge.", "In the search for starts this pair at 0 lay above its separated parts at every Fermi level, so there it isn't bound, and would last only while they can't move.", "In DD-r²SCAN the curves leave out one or more points at or between the minima, from where the energy or slope breaks from their trend, so barriers beyond that are less sure.", "In HISS the carrier changes its orbital on the defect between the minima. The curves keep to one orbital, so barriers beyond that change are less sure."]}, "run_times": ["HSE06 relaxation and search for lower electronic states in our DFT code, 3 runs (168 atoms): 21 to 27 s each on one H100.", "HSE06 in our DFT code: both charges' relaxations, the points of both curves, and the searches for lower electronic states (168 atoms): 127 s on one H100.", "HSE06 relaxation of the perfect supercell, and band edges in the primitive cell, in our DFT code (168 atoms): 27 s on one H200.", "HSE06 electron–phonon couplings with the band edges in our DFT code (168 atoms): 71 s on one H100.", "DD-r²SCAN in our DFT code: both charges' relaxations, the points of both curves, and the searches for lower electronic states (168 atoms): 226 s on one H100.", "DD-r²SCAN relaxation of the perfect supercell, and band edges in the primitive cell, in our DFT code (168 atoms): 17 s on one H200.", "HISS in our DFT code: both charges' relaxations, the points of both curves, and the searches for lower electronic states (168 atoms): 231 s on one H100.", "HISS relaxation of the perfect supercell, and band edges in the primitive cell, in our DFT code (168 atoms): 37 s on one H200.", "r²SCAN in our DFT code: both charges' relaxations, the points of both curves, and the searches for lower electronic states (168 atoms): 616 s on 32 vCPUs (AMD EPYC 9755).", "r²SCAN relaxation of the perfect supercell, and band edges in the primitive cell, in our DFT code (168 atoms): 12 s on 32 vCPUs (AMD EPYC)."]}